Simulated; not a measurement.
{"formula": "Ca4AsPO", "space_group": "I4mm", "property": "point defect", "of": {"defect": "Nd on Ca's site", "site": ["Ca", "2a", 0, 0, 0.3455]}, "method": {"name": "HSE06 supercell at one k-point, with the atoms held where r²SCAN left them after a search in PBEsol, and corrected for its size, with the 4f electrons of Nd held in the core, as many as Nd³⁺ has", "program": "VASP 6.6.1, with our DFT code for the band gap and the permittivities, and pydefect 0.10.1 for the correction", "known_error": "This sort of defect wasn't checked systematically, but donors' levels deeper than 0.1 eV were 0.3 eV from measured ones on average, and anion vacancies' 0.5 eV; any level at which the 4f shell of Nd gains or loses an electron is missing, and so is any charge that needs one."}, "notes": ["The 4f electrons of Nd are held in the core, so any band edge, level or trapping that they would bring is left out.", "Only the nearest neighbours are listed, so longer bonds may be left out.", "The remaining notes are on the crystal's structure and ground state.", "The gap in r²SCAN is typically 20 to 30% too narrow, by our tests."], "values": {"host_band_gap_eV": 2.03, "stable_charges": [1, 0], "transition_levels": [{"charges": "+1/0", "above_valence_band_eV": 1.97, "below_conduction_band_eV": 0.06}]}, "structure": {"cell": {"a": 4.508, "c": 15.245}, "sites": [["Ca", "2a", 0, 0, 0], ["Ca", "2a", 0, 0, 0.3455], ["Ca", "4b", 0, 0.5, 0.1679], ["As", "2a", 0, 0, 0.8071], ["P", "2a", 0, 0, 0.5342], ["O", "2a", 0, 0, 0.164]], "relaxed_in": "r²SCAN", "starting_structure": "a calculated one from the Alexandria database"}, "ground_state": {"method": "r²SCAN", "program": "our DFT code", "energy_above_hull_meV_per_atom": 1, "magnetic_order": "none"}, "notes_on_the_results": {"notes": ["Charges from +1 to −1 were calculated, in a supercell of 49 atoms whose images lie 10.1 Å apart. There, at one mean-value k-point, away from Γ, VASP relaxed 13 defect structures with PBEsol, and then, with r²SCAN, the best at each charge that the defect held. A relaxation stops, often at its first step in the second functional, once it is predicted to gain under 4 meV more in the first or 8 meV in the second, and that gain is counted. One that runs out of steps may have up to 50 meV left. The size correction (after Kumagai and Oba) uses a static permittivity of 21 to 24 by axis. Of three sites it is on the one that is lowest at a charge of +1, by 0.01 and 0.35 eV in PBEsol. Its other charges were started only there, and on another site its levels may differ.", "VASP then ran HSE06 on three of the defect's structures and on the perfect cell, with the atoms held. Those are the states that were stable in r²SCAN or might become so, and the hybrid hasn't tested any other charge. The valence-band top is the perfect cell's highest level, moved by r²SCAN's step from its k-point to the true top, and the gap of 2.0 eV is HSE06's by our DFT code.", "As the Fermi level rises through the gap, the defect's charge goes from +1 to 0. (+1/0) lies 1.97 eV above the valence-band top and 0.06 eV below the conduction-band bottom. No negative state was found to be stable in the gap (though the crossing (0/−1) lies only 0.27 eV inside the conduction band).", "Counting from the valence-band top, the study from r²SCAN's energies, in the same gap, has (+1/0) at 1.95 eV.", "At a charge of +1, it has 1 O at 2.78 Å, 1 P at 2.82 Å and 4 As at 3.19 Å, where Ca had 1 O at 2.77 Å, 1 P at 2.88 Å and 4 As at 3.24 Å. At a charge of 0, with one unpaired electron and 51% of the atoms' spin on one Nd, it has 1 O at 2.81 Å, 1 P at 2.83 Å and 4 As at 3.23 Å, where Ca had 1 O at 2.77 Å, 1 P at 2.88 Å and 4 As at 3.24 Å."]}, "run_times": {"this_property": ["Our DFT code, r²SCAN single point (7 atoms, 75 k-points): 5 s on 4 vCPUs (Intel Xeon).", "Our DFT code, HSE06 single point with band energies (7 atoms, 75 k-points, bands at 1 k-point): 16 s on 16 vCPUs (AMD EPYC).", "Our DFT code, r²SCAN single point with band energies (7 atoms, 147 k-points, bands at 4 k-points): 6 s on 4 vCPUs (Intel Xeon).", "Our DFT code, r²SCAN DFPT Γ-point phonons, permittivity and Born charges with their ground state (7 atoms, 100 k-points, 600-point k-mesh for the density and further k-points of its own for the field's response): 45 s on 16 vCPUs (Intel Xeon).", "pydefect, finite-size charge corrections, 16 runs: 2 to 4 s each on 4 vCPUs, summing to 39 s.", "Its runs, timed or not, include those on the perfect crystal, and the semilocal search for the defect's structures."]}}